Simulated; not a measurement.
{"formula": "Tl2Pb3HgCl8", "space_group": "R3m", "property": "orbital make-up of the electronic states", "method": {"name": "r²SCAN+rVV10, with Löwdin's projections of the states", "program": "our DFT code", "known_error": "In our tests on 61 crystals, our DFT code and VASP agreed within 0.05 eV on a centre and 1 point on a share nine times in ten, but another choice of orbitals often changes a share by 10 to 60% of itself, and typically moves a centre by 0.1 eV, or by 0.3 for an early metal's d and 0.7 for a metal's p."}, "notes": ["Our DFT code projects the states on free atoms' orbitals, made orthogonal by Löwdin's method, and our own script averages over energy, so counts and shares are approximate.", "A shell's centre is the mean energy of the middle 80% of its filled states, over all its element's atoms, and its marks are the means around their 10% and 90% points. Its count includes its share of the bonds, so a formally empty shell has one too.", "Energies are from the valence-band top, and states are counted down to −17 eV. A shell may have gaps between its marks, so its centre is a mean and needn't be a level. Weight in a distant band can pull a mark far out, and the centre too.", "The shares of the highest filled and the lowest empty state are means over any states that are degenerate with them. Those within 0.3 eV can differ, since a flatter band nearby can outweigh that state.", "These states are calculated without spin–orbit coupling, which would split Hg 5d, Pb 6p and Tl 6p.", "The remaining notes are on the crystal's structure and ground state.", "Without spin–orbit coupling, the gap in r²SCAN+rVV10 of a halide of Tl or Pb is typically about 10% too narrow.", "With spin–orbit coupling a gap in r²SCAN+rVV10 is usually too narrow, so it needn't be nearer the real one than the gap without."], "caution": "Some of these results are doubtful; see the notes after them.", "structure": {"cell": {"a": 8.423, "c": 24.827}, "sites": [["Tl", "3a", 0, 0, 0], ["Tl", "3a", 0, 0, 0.3686], ["Pb", "9b", 0.1665, 0.8335, 0.8359], ["Hg", "3a", 0, 0, 0.646], ["Cl", "3a", 0, 0, 0.237], ["Cl", "3a", 0, 0, 0.7756], ["Cl", "9b", 0.1558, 0.8442, 0.096], ["Cl", "9b", 0.1817, 0.8183, 0.5662]], "relaxed_in": "r²SCAN+rVV10", "starting_structure": "a calculated one from the Alexandria database"}, "values": {"filled_shells": {"Tl 6s": {"electrons_per_atom": 2.0, "centre_eV": -4.18, "lower_mark_eV": -5.2, "upper_mark_eV": -1.5}, "Tl 6p": {"electrons_per_atom": 0.6, "centre_eV": null, "lower_mark_eV": null, "upper_mark_eV": -1.7}, "Pb 6s": {"electrons_per_atom": 2.0, "centre_eV": -6.88, "lower_mark_eV": -8.4, "upper_mark_eV": -1.3}, "Pb 6p": {"electrons_per_atom": 1.2, "centre_eV": null, "lower_mark_eV": null, "upper_mark_eV": -2.9}, "Hg 5d": {"electrons_per_atom": 10.0, "centre_eV": -4.12, "lower_mark_eV": -4.2, "upper_mark_eV": -3.8}, "Cl 3p": {"electrons_per_atom": 5.5, "centre_eV": -2.77, "lower_mark_eV": -4.4, "upper_mark_eV": -1.5}}, "shares_within_0.3_eV_of_the_valence_band_top_percent": {"Cl 3p": 20, "Pb 6p": 3, "Tl 6p": 2, "Pb 6s": 1, "the rest": 73}, "shares_within_0.3_eV_of_the_conduction_band_bottom_percent": {"Pb 6p": 56, "Tl 6p": 27, "Cl 3p": 5, "the rest": 12}, "shares_of_the_highest_filled_state_percent": {"Cl 3p": 22, "Pb 6p": 2, "Tl 6s": 1, "Pb 6s": 1, "the rest": 74}, "shares_of_the_lowest_empty_state_percent": {"Pb 6p": 76, "Tl 6p": 8, "Cl 3p": 3, "the rest": 14}}, "ground_state": {"method": "r²SCAN+rVV10", "program": "our DFT code", "energy_above_hull_meV_per_atom": 158, "magnetic_order": "none"}, "notes_on_the_results": {"notes": ["Part of Tl 6p lies far down, among the s bands, which pull its lower mark down to −15.0 eV, and can pull its centre too, which comes out at −4.79 eV, so neither is given as a value.", "Part of Pb 6p lies far down, among the s bands, which pull its lower mark down to −15.1 eV, and can pull its centre too, which comes out at −5.19 eV, so neither is given as a value.", "The rest of the states lies in shells that aren't named, such as most elements' outer s, or in no orbital, as between the atoms. At the valence-band top it is so large that the named shells are a poor description. Most metals' empty p shells aren't projected on, so their neighbours' counts and shares take in part of that weight."]}, "run_times": {"this_property": ["Our DFT code, r²SCAN+rVV10 single point with density of states (14 atoms, 4×4×4 k-mesh, 8×8×8 k-mesh for the density of states): 68 s on 16 vCPUs (Intel Xeon)."]}}